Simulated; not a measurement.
{"formula": "K3ReO2(CN)4", "space_group": "P-1", "property": "dielectric response", "method": {"name": "r²SCAN perturbation theory, at 0 K", "program": "dft", "known_error": "In our tests against measurements, in r²SCAN, electronic permittivities under 5, in transition metals' compounds, were typically 10% off (4 crystals), and static ones under 20 were 4% off (85, mostly measured at room temperature)."}, "notes": ["The indices and the reflectance, at normal incidence, hold well below the gap and above the vibrations, and the polarisability is by Clausius and Mossotti's relation. A single permittivity is a mean over directions, and the single index and the reflectance follow from the mean electronic permittivity. The principal indices are listed lowest first, and the birefringence is their spread.", "Tensors have x along a and y in the plane of a and b, and a Born tensor is that of the atom at its site's listed position, with a row for each direction of the field. An element's sites are numbered in the structure's order.", "The listed frequencies are harmonic, at Γ and transverse, with each degenerate set given once. Stability away from Γ wasn't calculated.", "The values leave out spin–orbit coupling.", "The remaining notes are on the crystal's structure and ground state.", "The gap in r²SCAN is typically 20 to 30% too narrow, by our tests."], "caution": "The crystal's structure or ground state is in some doubt; see the notes after the results.", "structure": {"cell": {"a": 6.315, "b": 6.968, "c": 7.45, "alpha": 107.87, "beta": 110.14, "gamma": 104.72}, "sites": [["K", "1a", 0, 0, 0], ["K", "2i", 0.4588, 0.6648, 0.3032], ["Re", "1g", 0, 0.5, 0.5], ["C", "2i", 0.1007, 0.4022, 0.7487], ["C", "2i", 0.3259, 0.7935, 0.6712], ["O", "2i", 0.1608, 0.3643, 0.3897], ["N", "2i", 0.1549, 0.3421, 0.8808], ["N", "2i", 0.4914, 0.0521, 0.2532]], "relaxed_in": "r²SCAN", "starting_structure": "a measured one from the Crystallography Open Database"}, "values": {"static_permittivity": 5.07, "electronic_permittivity": 2.5, "ionic_permittivity": 2.58, "refractive_index": 1.58, "principal_refractive_indices": [1.519, 1.592, 1.628], "birefringence": 0.109, "reflectance_below_the_gap": 0.051, "electronic_polarisability_Å3_per_formula_unit": 21.3, "static_permittivity_tensor": [[6.04, -0.1, -0.48], [-0.1, 4.46, 0.04], [-0.48, 0.04, 4.72]], "electronic_permittivity_tensor": [[2.47, 0.12, 0.07], [0.12, 2.55, -0.09], [0.07, -0.09, 2.47]], "born_charges_e": [{"site": "K1", "mean": 1.31, "tensor": [[1.23, -0.16, -0.12], [0.1, 1.31, 0.18], [0.01, -0.07, 1.39]]}, {"site": "K2", "mean": 1.17, "tensor": [[1.32, 0.09, 0.01], [-0.04, 1.11, -0.17], [-0.03, 0, 1.08]]}, {"site": "Re", "mean": 2.05, "tensor": [[3.63, -0.95, -1.24], [-0.71, 1.25, 0.35], [-1.07, 0.4, 1.26]]}, {"site": "C1", "mean": 0.3, "tensor": [[-0.03, 0.06, 0.16], [0.04, 0.47, -0.29], [0.13, -0.31, 0.45]]}, {"site": "C2", "mean": 0.28, "tensor": [[0.17, 0.29, 0.23], [0.29, 0.42, 0.08], [0.23, 0.07, 0.26]]}, {"site": "O", "mean": -1.51, "tensor": [[-2.36, 0.49, 0.59], [0.39, -1.03, -0.15], [0.57, -0.15, -1.14]]}, {"site": "N1", "mean": -0.96, "tensor": [[-0.59, 0.01, -0.07], [0.03, -1.08, 0.5], [-0.08, 0.5, -1.21]]}, {"site": "N2", "mean": -0.96, "tensor": [[-0.94, -0.38, -0.24], [-0.41, -1.16, -0.24], [-0.28, -0.28, -0.76]]}], "infrared_active_frequencies_cm-1": [77, 85, 98, 102, 114, 120, 129, 137, 175, 182, 233, 245, 337, 340, 426, 451, 502, 512, 762, 2158, 2161], "permittivity_that_each_adds": [0.22, 0.12, 0.14, 0.2, 0.16, 0.35, 0.37, 0.27, 0.13, 0.15, 0.14, 0.13, 0.03, 0.04, 0.0, 0.0, 0.01, 0.01, 0.1, 0.01, 0.0], "other_optical_frequencies_cm-1": [97, 107, 108, 113, 124, 152, 168, 204, 207, 322, 400, 411, 424, 433, 443, 892, 2171, 2193], "highest_polar_longitudinal_frequency_cm-1": 2167}, "ground_state": {"method": "r²SCAN", "program": "dft", "energy_above_hull_meV_per_atom": 126, "magnetic_order": "none"}, "notes_on_the_results": {"notes": ["Of the 2.58 that the ions add to the mean permittivity, 0.37 comes from the vibration at 129 cm⁻¹ (kinetic energy 76% K and 11% N), 0.35 from that at 120 cm⁻¹ (91% K) and 0.27 from that at 137 cm⁻¹ (74% K and 17% N). The lowest vibration that adds 0.1 or more is at 77 cm⁻¹ (74% K and 14% N), and adds 0.22. The polar vibrations' mean frequency, weighted by what each adds and taken over inverse squares, is 121 cm⁻¹.", "The lowest optical vibration's kinetic energy is 74% K and 14% N, and the highest one's 57% C and 43% N.", "The structure's symmetry forbids piezoelectricity.", "The remaining notes are on the crystal's structure and ground state.", "Learned potentials relaxed some other structures of this formula and put them higher, and DFT didn't calculate them, so one may still be lower."]}, "run_times": {"this_property": ["r²SCAN DFPT Γ-point phonons, permittivity and Born charges with their ground state (14 atoms, 72 k-points, further k-points of its own for the field's response): 62 s on 16 vCPUs (Intel Xeon)."]}}